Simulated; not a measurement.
{"formula": "Fr3CoF6", "space_group": "P-1", "property": "band gap", "method": {"name": "HSE06, without phonons or spin–orbit coupling, but for the values that name the coupling", "program": "dft", "known_error": "In our tests on 44 magnetic insulators of 3d metals, HSE06 missed the measured gap, mostly an edge of absorption, by 0.7 eV on average, and was usually too wide."}, "notes": ["Whether the gap is direct is judged in the zone of the magnetic cell, which is twice as large as the crystal's primitive cell and folds its bands.", "Excitations within a partly filled d shell can absorb light far below this gap.", "That is with the moments along c, and is only an estimate, since a magnet's band edges may be other states in the two methods.", "The remaining notes are on the crystal's structure and ground state.", "Nearly all the compounds of Fr from which the hull is built are copies of like elements' compounds, so a missing competing phase is likelier than usual.", "r²SCAN+U can choose the wrong magnetic order, or give one to a crystal that really has none.", "With a U, an order of the d orbitals can distort a crystal far more than it really does."], "values": {"band_gap_eV": 4.18, "gap_type": "indirect, but nearly direct", "least_direct_gap_eV": 4.2, "band_gap_with_spin_orbit_eV": 4.14, "sizes_of_the_largest_moments_within_atomic_spheres_μB": {"Co": 3.21, "F": 0.12}}, "structure": {"cell": {"a": 6.636, "b": 6.681, "c": 6.842, "alpha": 61.03, "beta": 61.92, "gamma": 60.67}, "sites": [["Fr", "1a", 0, 0, 0], ["Fr", "2i", 0.251, 0.2445, 0.2621], ["Co", "1h", 0.5, 0.5, 0.5], ["F", "2i", 0.2625, 0.3387, 0.6621], ["F", "2i", 0.2834, 0.7405, 0.6614], ["F", "2i", 0.3647, 0.7042, 0.2484]], "relaxed_in": "r²SCAN+U (U = 2.3 eV on Co)", "starting_structure": "a guess, made by putting other elements into another crystal's structure, with its cell estimated from like compounds, by learned potentials and a fit to DFT's volumes"}, "ground_state": {"method": "r²SCAN+U", "program": "dft", "energy_above_hull_meV_per_atom": 0, "band_gap_eV": 2.57, "band_gap_with_spin_orbit_eV": 2.54, "magnetic_order": "antiferromagnetic"}, "notes_on_the_results": {"notes": ["The gap with spin–orbit coupling is HSE06's, less the 0.04 eV that the coupling takes from the gap in r²SCAN+U on this structure.", "The remaining notes are on the crystal's structure and ground state.", "The crystal's relaxation began in space group C2/m with 10 atoms in the primitive cell, and didn't keep that symmetry."]}, "run_times": {"this_property": ["HSE06 single point with band energies (20 atoms, 12 k-points, bands at 1 k-point, spin-polarised): 36 s on 32 vCPUs (Intel Xeon)."]}}